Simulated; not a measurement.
{"material": "amorphous Ga₀.₉Zr₀.₁O₁.₅₅ on GaSb", "family": "amorphous insulators on silicon, germanium and other cubic channels", "design": {"channel": "GaSb", "host": "Ga", "guest": "Zr", "share": 0.1, "nitrogen": 0}, "what": "one periodic stack of amorphous Ga₀.₉Zr₀.₁O₁.₅₅ and GaSb(001), with two interfaces", "formula": "Ga112Zr7O122Sb40", "method": "A stack is periodic, with two abrupt interfaces on GaSb(001), and has no native oxide, interlayer, hydrogen or fixed charge. Both of the channel's faces end in Ga. The insulator has just enough extra anions to take the electrons of the faces' cut bonds. The insulator was melted and quenched between the faces by the learned potential PET-MAD, with every mass set to 25 u, under restraints that keep the channel whole, its back bonds free of anions, the anions apart and the film unpolarised. Then r²SCAN relaxed it for up to about eight steps at one k-point, with the channel's inner planes held, and lined up the two sides by the potentials at their atoms. The insulator's edges are medians over 6 cells of the glass alone, which PET-MAD quenched and r²SCAN relaxed. They are from PBE0 with 1/ε∞ of exact exchange, in one snapshot of PET-MAD's zero-point and 300 K vibrations. The channel's edges are HSE06's at r²SCAN's lattice, with the valence edge raised as spin–orbit coupling raises r²SCAN's. The code is our DFT code, but for the channel's lattice and spin–orbit shift and the glass's ε∞, which are VASP's.", "check_against_measurements": {"summary": "This method failed its check, against internal photoemission from one group on 12 channels and photoemission from seven groups on silicon. Between channels, a change in the insulator's conduction edge over the channel's valence edge was 0.68 eV off (root mean square), where 0.5 was allowed and predicting no change gives 0.70. A change of insulator was 0.69 eV off for electrons, against 0.64, and 0.87 for holes, against 0.92. Without silica, both were about twice as far off as predicting no change. Against internal photoemission, the conduction edges of insulators other than silica lay 0.5 eV too low on silicon, on average, and 0.5 eV too high on germanium. Barriers for holes were 0.7 eV too high on average, and Al₂O₃'s and HfO₂'s on silicon 0.9 to 2.3 eV too high. Nine of the alloy channels weren't compared, SiGe among them. The channel's gap, which the barrier for electrons subtracts, is unchecked, as are the density, the permittivity and the bonds.", "properties": {}}, "caveats": ["The potential feels no long-range field, and it sets where the ions near the interface end up, and so the interface's dipole. Melting eight pairs again in r²SCAN moved their mean barriers by up to 0.7 eV, and the standard errors leave that out.", "A stack has a gap if r²SCAN gives it over 0.3 eV at its one k-point. The others are averaged in, and the mean is unsound if they are the majority.", "By our own rule, a cell is partly crystallised if its cations' strongest Bragg peak is over half a perfect crystal's. Glassy ones have 0.15 to 0.4 of it, and some lie between.", "The hybrid's gaps of these glasses can miss those of real films by about 2 eV either way. Silica's is 9.9 eV against a measured 8.9 (Afanas'ev and Stesmans, 2000)."], "this_stack": {"electron_barrier_ev": 0.22, "hole_barrier_ev": 4.189, "r2scan_gap_at_one_k_point_ev": 0.742}, "mean_of_all_stacks": {"electron_barrier_ev": 0.39, "hole_barrier_ev": 4.018, "percent_with_a_gap": 100.0}, "partly_crystallised": false, "strongest_bragg_peak_of_the_cations": 0.163, "mean_atom_of_the_channel_faces": {"bonds_to_insulator_anions": 2.062, "bonds_to_insulator_cations": 0.188, "bonds_along_the_face": 0.0, "share_with_under_four_bonds": 0.062}, "largest_force_left_ev_angstrom": 0.103, "quench_ps": 14.7, "structure_from_learned_potential": {"lattice_angstrom": [[12.272, 0.0, 0.0], [0.0, 12.272, 0.0], [0.0, 0.0, 34.564]], "sites_fractional": [["Ga", 0.9634, 0.9622, 0.4468], ["Ga", 0.2607, 0.282, 0.4448], ["Ga", 0.038, 0.5092, 0.4502], ["Ga", 0.2347, 0.7285, 0.4422], ["Ga", 0.5113, 0.0198, 0.4425], ["Ga", 0.7142, 0.2037, 0.4479], ["Ga", 0.5058, 0.468, 0.4402], ["Ga", 0.7602, 0.772, 0.4354], ["Sb", 0.1269, 0.38, 0.398], ["Sb", 0.374, 0.1319, 0.3988], ["Sb", 0.1224, 0.8746, 0.4023], ["Sb", 0.3871, 0.622, 0.4019], ["Sb", 0.6412, 0.3611, 0.3977], ["Sb", 0.8734, 0.1189, 0.4031], ["Sb", 0.6233, 0.8869, 0.395], ["Sb", 0.8866, 0.6209, 0.4041], ["Ga", 0.9976, 0.2468, 0.3567], ["Ga", 0.2537, 0.0033, 0.3567], ["Ga", 0.001, 0.7477, 0.3563], ["Ga", 0.2563, 0.5052, 0.3553], ["Ga", 0.5008, 0.2479, 0.3546], ["Ga", 0.7533, 0.0049, 0.3537], ["Ga", 0.5024, 0.7518, 0.3553], ["Ga", 0.7576, 0.503, 0.3567], ["Sb", 0.125, 0.125, 0.3107], ["Sb", 0.375, 0.375, 0.3107], ["Sb", 0.125, 0.625, 0.3107], ["Sb", 0.375, 0.875, 0.3107], ["Sb", 0.625, 0.125, 0.3107], ["Sb", 0.875, 0.375, 0.3107], ["Sb", 0.625, 0.625, 0.3107], ["Sb", 0.875, 0.875, 0.3107], ["Ga", 0.0, 0.0, 0.2663], ["Ga", 0.25, 0.25, 0.2663], ["Ga", 0.0, 0.5, 0.2663], ["Ga", 0.25, 0.75, 0.2663], ["Ga", 0.5, 0.0, 0.2663], ["Ga", 0.75, 0.25, 0.2663], ["Ga", 0.5, 0.5, 0.2663], ["Ga", 0.75, 0.75, 0.2663], ["Sb", 0.125, 0.375, 0.2219], ["Sb", 0.375, 0.125, 0.2219], ["Sb", 0.125, 0.875, 0.2219], ["Sb", 0.375, 0.625, 0.2219], ["Sb", 0.625, 0.375, 0.2219], ["Sb", 0.875, 0.125, 0.2219], ["Sb", 0.625, 0.875, 0.2219], ["Sb", 0.875, 0.625, 0.2219], ["Ga", 0.0, 0.25, 0.1775], ["Ga", 0.25, 0.0, 0.1775], ["Ga", 0.0, 0.75, 0.1775], ["Ga", 0.25, 0.5, 0.1775], ["Ga", 0.5, 0.25, 0.1775], ["Ga", 0.75, 0.0, 0.1775], ["Ga", 0.5, 0.75, 0.1775], ["Ga", 0.75, 0.5, 0.1775], ["Sb", 0.125, 0.125, 0.1331], ["Sb", 0.375, 0.375, 0.1331], ["Sb", 0.125, 0.625, 0.1331], ["Sb", 0.375, 0.875, 0.1331], ["Sb", 0.625, 0.125, 0.1331], ["Sb", 0.875, 0.375, 0.1331], ["Sb", 0.625, 0.625, 0.1331], ["Sb", 0.875, 0.875, 0.1331], ["Ga", 0.9982, 0.0026, 0.0907], ["Ga", 0.2446, 0.2613, 0.0872], ["Ga", 0.0126, 0.4933, 0.0849], ["Ga", 0.2459, 0.7505, 0.0877], ["Ga", 0.5095, 0.9894, 0.0885], ["Ga", 0.7412, 0.2619, 0.0896], ["Ga", 0.4987, 0.5053, 0.0842], ["Ga", 0.7348, 0.7559, 0.086], ["Sb", 0.1314, 0.3688, 0.0337], ["Sb", 0.3951, 0.1395, 0.0524], ["Sb", 0.1143, 0.8794, 0.0454], ["Sb", 0.3719, 0.6394, 0.0395], ["Sb", 0.6428, 0.3871, 0.0368], ["Sb", 0.8654, 0.1288, 0.051], ["Sb", 0.625, 0.8851, 0.0362], ["Sb", 0.8789, 0.6338, 0.0476], ["Ga", 0.9472, 0.2409, 0.9924], ["Ga", 0.2572, 0.0159, 0.017], ["Ga", 0.944, 0.8001, 0.003], ["Ga", 0.272, 0.5045, 0.9891], ["Ga", 0.5538, 0.2118, 0.0036], ["Ga", 0.7856, 0.0313, 0.9889], ["Ga", 0.4477, 0.8109, 0.9939], ["Ga", 0.8104, 0.5003, 0.9934], ["O", 0.4092, 0.4695, 0.9612], ["Ga", 0.8454, 0.7143, 0.9215], ["O", 0.4491, 0.9426, 0.4845], ["O", 0.1167, 0.798, 0.6058], ["O", 0.1336, 0.3082, 0.7822], ["O", 0.5377, 0.0784, 0.6711], ["Ga", 0.4409, 0.6273, 0.5534], ["Ga", 0.548, 0.0978, 0.9341], ["O", 0.3566, 0.5444, 0.5182], ["O", 0.7443, 0.7054, 0.6066], ["Ga", 0.9968, 0.0947, 0.5392], ["O", 0.9661, 0.2442, 0.5321], ["O", 0.4771, 0.989, 0.5722], ["Ga", 0.8194, 0.2406, 0.6524], ["O", 0.0986, 0.8869, 0.8386], ["O", 0.3471, 0.9251, 0.9862], ["O", 0.7688, 0.2104, 0.6002], ["O", 0.9309, 0.3067, 0.7448], ["Ga", 0.3221, 0.5556, 0.834], ["Ga", 0.9251, 0.1214, 0.9091], ["O", 0.4539, 0.7597, 0.9416], ["Ga", 0.7936, 0.3281, 0.8495], ["O", 0.753, 0.0846, 0.7392], ["Ga", 0.0155, 0.6515, 0.7701], ["O", 0.285, 0.9549, 0.6186], ["O", 0.8297, 0.9919, 0.8946], ["O", 0.2733, 0.3567, 0.6459], ["O", 0.4348, 0.0066, 0.92], ["O", 0.5553, 0.1862, 0.753], ["Ga", 0.1903, 0.1686, 0.7795], ["O", 0.8246, 0.3912, 0.9002], ["O", 0.5516, 0.4639, 0.4933], ["O", 0.4794, 0.0575, 0.819], ["Ga", 0.7931, 0.9814, 0.7827], ["Zr", 0.5891, 0.8135, 0.727], ["Ga", 0.8751, 0.3518, 0.5119], ["O", 0.9814, 0.721, 0.9584], ["Ga", 0.8331, 0.1981, 0.7642], ["O", 0.9208, 0.0855, 0.7823], ["O", 0.2747, 0.7076, 0.8226], ["Ga", 0.3968, 0.3341, 0.9343], ["Zr", 0.3837, 0.8667, 0.526], ["O", 0.5517, 0.3975, 0.6423], ["Ga", 0.7075, 0.2494, 0.5494], ["O", 0.2062, 0.0889, 0.9719], ["Ga", 0.6553, 0.4982, 0.5316], ["O", 0.9017, 0.9051, 0.8136], ["O", 0.1995, 0.575, 0.9514], ["Ga", 0.0663, 0.5126, 0.5822], ["O", 0.9407, 0.9164, 0.7248], ["O", 0.2538, 0.7378, 0.6578], ["Ga", 0.2281, 0.6213, 0.5119], ["Ga", 0.5028, 0.3948, 0.593], ["O", 0.5478, 0.6879, 0.7563], ["O", 0.6516, 0.7075, 0.4626], ["O", 0.0577, 0.0055, 0.5811], ["O", 0.8541, 0.9014, 0.9829], ["Ga", 0.1911, 0.8666, 0.6457], ["O", 0.9591, 0.793, 0.8924], ["Ga", 0.2174, 0.4883, 0.6652], ["Ga", 0.9446, 0.9687, 0.6754], ["O", 0.2323, 0.3448, 0.4987], ["O", 0.6943, 0.2303, 0.6806], ["O", 0.474, 0.5414, 0.8204], ["Zr", 0.406, 0.0621, 0.635], ["Ga", 0.614, 0.0859, 0.7185], ["O", 0.2705, 0.987, 0.5362], ["O", 0.0995, 0.969, 0.6677], ["O", 0.1249, 0.0661, 0.745], ["O", 0.5586, 0.3097, 0.5516], ["Ga", 0.1041, 0.3105, 0.5246], ["Ga", 0.1741, 0.5393, 0.9021], ["O", 0.7396, 0.2582, 0.8017], ["O", 0.5956, 0.089, 0.8843], ["O", 0.1546, 0.5571, 0.6246], ["Ga", 0.2028, 0.0428, 0.581], ["O", 0.5444, 0.528, 0.5698], ["O", 0.3156, 0.49, 0.7819], ["O", 0.763, 0.3991, 0.5454], ["O", 0.9253, 0.337, 0.6591], ["Zr", 0.0408, 0.964, 0.7847], ["O", 0.7872, 0.5737, 0.9482], ["O", 0.1287, 0.2235, 0.6868], ["O", 0.4486, 0.2826, 0.6919], ["O", 0.3062, 0.1051, 0.6808], ["O", 0.8251, 0.617, 0.8764], ["Ga", 0.6007, 0.166, 0.8054], ["Ga", 0.84, 0.6608, 0.5706], ["O", 0.9059, 0.6721, 0.7375], ["O", 0.3625, 0.3818, 0.5734], ["O", 0.0248, 0.4973, 0.8998], ["Ga", 0.998, 0.3796, 0.7866], ["O", 0.9273, 0.5447, 0.5769], ["O", 0.5002, 0.8293, 0.8728], ["O", 0.8713, 0.1356, 0.9595], ["O", 0.6383, 0.111, 0.5478], ["Zr", 0.4039, 0.376, 0.5131], ["O", 0.1492, 0.6088, 0.466], ["O", 0.2214, 0.1412, 0.4601], ["Ga", 0.2848, 0.2584, 0.6863], ["Ga", 0.65, 0.7428, 0.5123], ["O", 0.1126, 0.7745, 0.7731], ["O", 0.2401, 0.102, 0.8994], ["O", 0.2159, 0.4788, 0.8574], ["O", 0.5938, 0.597, 0.9068], ["O", 0.2773, 0.1595, 0.6033], ["Ga", 0.9392, 0.92, 0.8665], ["O", 0.6962, 0.0465, 0.8171], ["Ga", 0.8408, 0.7996, 0.7289], ["O", 0.7014, 0.879, 0.5285], ["O", 0.3331, 0.6726, 0.7403], ["O", 0.6083, 0.114, 0.4629], ["O", 0.3966, 0.3617, 0.4546], ["Ga", 0.587, 0.7535, 0.91], ["O", 0.2117, 0.8647, 0.9259], ["Ga", 0.9937, 0.8684, 0.5898], ["Ga", 0.3697, 0.6981, 0.6888], ["O", 0.2822, 0.7597, 0.4944], ["O", 0.252, 0.3213, 0.9381], ["O", 0.4901, 0.2293, 0.9528], ["O", 0.1634, 0.6968, 0.8878], ["O", 0.3602, 0.5454, 0.6735], ["Ga", 0.4963, 0.1541, 0.5571], ["O", 0.2939, 0.3422, 0.73], ["Ga", 0.7293, 0.5174, 0.8997], ["O", 0.3376, 0.1578, 0.7673], ["O", 0.9065, 0.8754, 0.6346], ["O", 0.7005, 0.9523, 0.6112], ["Ga", 0.2699, 0.7743, 0.7729], ["Ga", 0.1758, 0.0083, 0.8636], ["O", 0.5087, 0.2965, 0.8132], ["O", 0.0667, 0.5079, 0.7711], ["Ga", 0.4632, 0.4383, 0.6846], ["Ga", 0.4655, 0.9811, 0.8656], ["Ga", 0.9433, 0.545, 0.8567], ["Ga", 0.8547, 0.9071, 0.5195], ["Ga", 0.2147, 0.6815, 0.6011], ["O", 0.9132, 0.7967, 0.5527], ["O", 0.9992, 0.4223, 0.4942], ["O", 0.1223, 0.4466, 0.7032], ["O", 0.8612, 0.0283, 0.557], ["O", 0.4997, 0.4549, 0.7362], ["Ga", 0.1962, 0.4362, 0.7558], ["O", 0.9087, 0.3859, 0.9772], ["O", 0.7331, 0.8127, 0.6882], ["Ga", 0.41, 0.0156, 0.7736], ["Ga", 0.1247, 0.7383, 0.8367], ["O", 0.3915, 0.1967, 0.5223], ["Ga", 0.2491, 0.3073, 0.5964], ["O", 0.009, 0.6478, 0.825], ["O", 0.7206, 0.7955, 0.9213], ["Zr", 0.4377, 0.3014, 0.7584], ["O", 0.0321, 0.0307, 0.8875], ["O", 0.1478, 0.1596, 0.5398], ["O", 0.5303, 0.9682, 0.7415], ["Ga", 0.8062, 0.0616, 0.6051], ["Ga", 0.1611, 0.0791, 0.6954], ["O", 0.1254, 0.3723, 0.5742], ["O", 0.98, 0.994, 0.4992], ["Ga", 0.7591, 0.8217, 0.6359], ["O", 0.1465, 0.6179, 0.5548], ["Ga", 0.4499, 0.577, 0.7662], ["Ga", 0.6279, 0.9654, 0.5637], ["Zr", 0.3385, 0.7821, 0.8928], ["O", 0.5112, 0.7484, 0.5327], ["O", 0.8326, 0.1919, 0.8713], ["Ga", 0.0208, 0.3286, 0.698], ["Ga", 0.5331, 0.418, 0.8439], ["O", 0.1407, 0.0758, 0.8166], ["Ga", 0.2904, 0.9964, 0.9389], ["O", 0.6762, 0.4288, 0.8561], ["O", 0.4607, 0.4038, 0.8913], ["O", 0.3145, 0.9256, 0.8611], ["O", 0.4875, 0.7823, 0.6825], ["Ga", 0.7359, 0.0732, 0.8674], ["Ga", 0.5632, 0.2386, 0.6574], ["Ga", 0.954, 0.3865, 0.9256], ["O", 0.7683, 0.2527, 0.4955], ["O", 0.913, 0.4142, 0.8279], ["O", 0.0266, 0.246, 0.9291], ["O", 0.853, 0.8632, 0.4658], ["O", 0.7335, 0.8568, 0.7607], ["O", 0.8788, 0.0897, 0.652], ["Ga", 0.4587, 0.5416, 0.917], ["O", 0.3413, 0.7194, 0.5758], ["O", 0.3685, 0.6212, 0.8857], ["Ga", 0.2665, 0.1183, 0.5081], ["O", 0.4861, 0.1945, 0.6113], ["Ga", 0.174, 0.1981, 0.9337], ["Ga", 0.0827, 0.7779, 0.9244], ["O", 0.6382, 0.094, 0.9771], ["O", 0.3069, 0.9137, 0.7651], ["O", 0.7349, 0.627, 0.5313]]}, "structure_after_r2scan": {"lattice_angstrom": [[12.272, 0.0, 0.0], [0.0, 12.272, 0.0], [0.0, 0.0, 34.564]], "sites_fractional": [["Ga", 0.9526, 0.9579, 0.4475], ["Ga", 0.2759, 0.2563, 0.4313], ["Ga", 0.0327, 0.4998, 0.4504], ["Ga", 0.2265, 0.7236, 0.4428], ["Ga", 0.5152, 0.0051, 0.4437], ["Ga", 0.7074, 0.1971, 0.4484], ["Ga", 0.4937, 0.4619, 0.4415], ["Ga", 0.7555, 0.7603, 0.4361], ["Sb", 0.1279, 0.375, 0.3981], ["Sb", 0.3879, 0.1141, 0.3945], ["Sb", 0.1157, 0.8719, 0.4042], ["Sb", 0.3816, 0.6195, 0.4033], ["Sb", 0.6364, 0.3597, 0.4002], ["Sb", 0.8691, 0.1168, 0.4041], ["Sb", 0.6254, 0.8788, 0.3951], ["Sb", 0.885, 0.6141, 0.4049], ["Ga", 0.996, 0.2463, 0.3568], ["Ga", 0.2467, 0.9969, 0.3558], ["Ga", 0.9984, 0.7449, 0.3566], ["Ga", 0.2532, 0.5041, 0.3553], ["Ga", 0.5041, 0.25, 0.3534], ["Ga", 0.7512, 0.0036, 0.3537], ["Ga", 0.4983, 0.7483, 0.3553], ["Ga", 0.7541, 0.4993, 0.3569], ["Sb", 0.125, 0.125, 0.3107], ["Sb", 0.375, 0.375, 0.3107], ["Sb", 0.125, 0.625, 0.3107], ["Sb", 0.375, 0.875, 0.3107], ["Sb", 0.625, 0.125, 0.3107], ["Sb", 0.875, 0.375, 0.3107], ["Sb", 0.625, 0.625, 0.3107], ["Sb", 0.875, 0.875, 0.3107], ["Ga", 0.0, 0.0, 0.2663], ["Ga", 0.25, 0.25, 0.2663], ["Ga", 0.0, 0.5, 0.2663], ["Ga", 0.25, 0.75, 0.2663], ["Ga", 0.5, 0.0, 0.2663], ["Ga", 0.75, 0.25, 0.2663], ["Ga", 0.5, 0.5, 0.2663], ["Ga", 0.75, 0.75, 0.2663], ["Sb", 0.125, 0.375, 0.2219], ["Sb", 0.375, 0.125, 0.2219], ["Sb", 0.125, 0.875, 0.2219], ["Sb", 0.375, 0.625, 0.2219], ["Sb", 0.625, 0.375, 0.2219], ["Sb", 0.875, 0.125, 0.2219], ["Sb", 0.625, 0.875, 0.2219], ["Sb", 0.875, 0.625, 0.2219], ["Ga", 0.0, 0.25, 0.1775], ["Ga", 0.25, 0.0, 0.1775], ["Ga", 0.0, 0.75, 0.1775], ["Ga", 0.25, 0.5, 0.1775], ["Ga", 0.5, 0.25, 0.1775], ["Ga", 0.75, 0.0, 0.1775], ["Ga", 0.5, 0.75, 0.1775], ["Ga", 0.75, 0.5, 0.1775], ["Sb", 0.125, 0.125, 0.1331], ["Sb", 0.375, 0.375, 0.1331], ["Sb", 0.125, 0.625, 0.1331], ["Sb", 0.375, 0.875, 0.1331], ["Sb", 0.625, 0.125, 0.1331], ["Sb", 0.875, 0.375, 0.1331], ["Sb", 0.625, 0.625, 0.1331], ["Sb", 0.875, 0.875, 0.1331], ["Ga", 0.998, 0.0023, 0.0913], ["Ga", 0.2428, 0.2626, 0.0877], ["Ga", 0.0111, 0.4932, 0.0852], ["Ga", 0.2443, 0.7514, 0.0883], ["Ga", 0.5073, 0.9927, 0.0888], ["Ga", 0.739, 0.2641, 0.09], ["Ga", 0.497, 0.5072, 0.0846], ["Ga", 0.7335, 0.7559, 0.0862], ["Sb", 0.1265, 0.3657, 0.0332], ["Sb", 0.3913, 0.1405, 0.0523], ["Sb", 0.1111, 0.8774, 0.0455], ["Sb", 0.3676, 0.6384, 0.0399], ["Sb", 0.637, 0.3855, 0.0365], ["Sb", 0.8598, 0.1252, 0.0528], ["Sb", 0.6213, 0.8857, 0.0358], ["Sb", 0.8749, 0.6305, 0.0478], ["Ga", 0.9378, 0.2358, 0.9947], ["Ga", 0.2521, 0.0166, 0.0188], ["Ga", 0.9397, 0.7972, 0.0049], ["Ga", 0.2655, 0.503, 0.9914], ["Ga", 0.545, 0.2126, 0.0031], ["Ga", 0.7762, 0.0257, 0.9918], ["Ga", 0.4403, 0.8099, 0.9963], ["Ga", 0.8012, 0.4941, 0.995], ["O", 0.3984, 0.4653, 0.9616], ["Ga", 0.8373, 0.7072, 0.9241], ["O", 0.4408, 0.9373, 0.4852], ["O", 0.0965, 0.7927, 0.6066], ["O", 0.1181, 0.3027, 0.7836], ["O", 0.516, 0.072, 0.6715], ["Ga", 0.4268, 0.6274, 0.5545], ["Ga", 0.5358, 0.0968, 0.9346], ["O", 0.3413, 0.5482, 0.5196], ["O", 0.7319, 0.6995, 0.6079], ["Ga", 0.978, 0.0932, 0.5399], ["O", 0.9461, 0.2432, 0.5372], ["O", 0.4587, 0.9784, 0.5742], ["Ga", 0.8002, 0.2323, 0.6535], ["O", 0.0883, 0.8781, 0.8387], ["O", 0.341, 0.9246, 0.9877], ["O", 0.7523, 0.2049, 0.6013], ["O", 0.9159, 0.3001, 0.7465], ["Ga", 0.3094, 0.5519, 0.8351], ["Ga", 0.9126, 0.1152, 0.9105], ["O", 0.4454, 0.7555, 0.944], ["Ga", 0.7801, 0.3235, 0.851], ["O", 0.7368, 0.0799, 0.7399], ["Ga", 0.0006, 0.6483, 0.7717], ["O", 0.2635, 0.9518, 0.6176], ["O", 0.8142, 0.9862, 0.8952], ["O", 0.2564, 0.3512, 0.6473], ["O", 0.4216, 0.0063, 0.9207], ["O", 0.5403, 0.1818, 0.7537], ["Ga", 0.1737, 0.162, 0.7802], ["O", 0.815, 0.3891, 0.9005], ["O", 0.5328, 0.461, 0.4945], ["O", 0.4652, 0.0512, 0.8195], ["Ga", 0.7793, 0.9748, 0.7831], ["Zr", 0.5712, 0.81, 0.728], ["Ga", 0.8594, 0.3475, 0.5124], ["O", 0.9715, 0.7153, 0.96], ["Ga", 0.8187, 0.1906, 0.7657], ["O", 0.9058, 0.0769, 0.7827], ["O", 0.2541, 0.697, 0.8209], ["Ga", 0.383, 0.3319, 0.9338], ["Zr", 0.37, 0.8667, 0.5265], ["O", 0.5335, 0.391, 0.6431], ["Ga", 0.6949, 0.2455, 0.5503], ["O", 0.1985, 0.0892, 0.9734], ["Ga", 0.6385, 0.4956, 0.5306], ["O", 0.8889, 0.8981, 0.8146], ["O", 0.1935, 0.5727, 0.953], ["Ga", 0.0516, 0.5093, 0.5837], ["O", 0.9217, 0.9087, 0.7251], ["O", 0.2372, 0.7383, 0.6585], ["Ga", 0.2117, 0.6221, 0.5129], ["Ga", 0.4917, 0.3986, 0.5928], ["O", 0.5273, 0.6853, 0.7574], ["O", 0.6405, 0.7042, 0.4627], ["O", 0.0414, 0.0026, 0.5813], ["O", 0.8577, 0.9032, 0.9841], ["Ga", 0.1711, 0.8645, 0.6452], ["O", 0.9493, 0.7877, 0.894], ["Ga", 0.1999, 0.4823, 0.6657], ["Ga", 0.9258, 0.9627, 0.676], ["O", 0.2118, 0.3589, 0.5071], ["O", 0.6724, 0.2189, 0.6809], ["O", 0.4603, 0.5364, 0.8204], ["Zr", 0.3891, 0.0531, 0.6337], ["Ga", 0.5994, 0.0858, 0.7175], ["O", 0.2561, 0.9884, 0.5351], ["O", 0.08, 0.9629, 0.6691], ["O", 0.109, 0.0593, 0.7458], ["O", 0.5514, 0.306, 0.5555], ["Ga", 0.0836, 0.3093, 0.5275], ["Ga", 0.1631, 0.5327, 0.9045], ["O", 0.726, 0.2521, 0.8031], ["O", 0.5823, 0.086, 0.8845], ["O", 0.137, 0.5561, 0.6266], ["Ga", 0.1857, 0.0427, 0.5795], ["O", 0.5328, 0.5306, 0.571], ["O", 0.2999, 0.4836, 0.7829], ["O", 0.7478, 0.3981, 0.5448], ["O", 0.9039, 0.329, 0.662], ["Zr", 0.0287, 0.9534, 0.7854], ["O", 0.7784, 0.5675, 0.9495], ["O", 0.1105, 0.2181, 0.6886], ["O", 0.4311, 0.2772, 0.6928], ["O", 0.2876, 0.0988, 0.6807], ["O", 0.8145, 0.6129, 0.8778], ["Ga", 0.5854, 0.1598, 0.806], ["Ga", 0.8236, 0.6567, 0.5703], ["O", 0.8865, 0.6661, 0.7408], ["O", 0.3509, 0.3823, 0.5755], ["O", 0.0141, 0.492, 0.9014], ["Ga", 0.983, 0.3752, 0.7875], ["O", 0.9132, 0.5432, 0.5778], ["O", 0.4911, 0.8277, 0.8759], ["O", 0.8631, 0.1306, 0.9613], ["O", 0.6202, 0.1063, 0.5497], ["Zr", 0.3677, 0.3778, 0.5123], ["O", 0.1381, 0.605, 0.4666], ["O", 0.2047, 0.1535, 0.4608], ["Ga", 0.2676, 0.2513, 0.687], ["Ga", 0.634, 0.7412, 0.5121], ["O", 0.0935, 0.7739, 0.7706], ["O", 0.2244, 0.0936, 0.9003], ["O", 0.207, 0.4744, 0.8598], ["O", 0.5833, 0.5937, 0.9084], ["O", 0.2598, 0.1568, 0.6032], ["Ga", 0.923, 0.9128, 0.8678], ["O", 0.6827, 0.0411, 0.8175], ["Ga", 0.8226, 0.7919, 0.7293], ["O", 0.6852, 0.8767, 0.529], ["O", 0.3132, 0.6671, 0.74], ["O", 0.6015, 0.108, 0.4644], ["O", 0.38, 0.3569, 0.4542], ["Ga", 0.5786, 0.7501, 0.9122], ["O", 0.2015, 0.8599, 0.929], ["Ga", 0.9758, 0.8663, 0.5896], ["Ga", 0.3516, 0.6937, 0.6889], ["O", 0.2669, 0.7594, 0.4958], ["O", 0.2384, 0.3181, 0.9363], ["O", 0.4768, 0.2283, 0.9529], ["O", 0.1537, 0.6917, 0.8904], ["O", 0.3425, 0.5406, 0.674], ["Ga", 0.4823, 0.1616, 0.5572], ["O", 0.2769, 0.3345, 0.7312], ["Ga", 0.718, 0.5139, 0.901], ["O", 0.322, 0.1518, 0.7685], ["O", 0.8884, 0.8719, 0.6348], ["O", 0.6818, 0.9466, 0.6119], ["Ga", 0.2496, 0.7686, 0.7726], ["Ga", 0.1627, 0.0004, 0.8643], ["O", 0.4939, 0.2918, 0.8136], ["O", 0.0514, 0.5035, 0.7717], ["Ga", 0.4454, 0.4329, 0.6847], ["Ga", 0.4525, 0.9771, 0.8667], ["Ga", 0.9314, 0.5388, 0.8585], ["Ga", 0.8384, 0.9041, 0.5193], ["Ga", 0.1988, 0.679, 0.602], ["O", 0.8961, 0.7934, 0.5529], ["O", 0.9848, 0.4141, 0.4946], ["O", 0.1056, 0.4396, 0.704], ["O", 0.8443, 0.0232, 0.5582], ["O", 0.4815, 0.4506, 0.7362], ["Ga", 0.1807, 0.4303, 0.7567], ["O", 0.8977, 0.3783, 0.9779], ["O", 0.7153, 0.8061, 0.6888], ["Ga", 0.3946, 0.0103, 0.774], ["Ga", 0.1128, 0.7304, 0.8402], ["O", 0.3731, 0.1988, 0.5241], ["Ga", 0.2369, 0.3054, 0.5968], ["O", 0.9981, 0.6417, 0.8266], ["O", 0.7125, 0.7886, 0.925], ["Zr", 0.4217, 0.2957, 0.7589], ["O", 0.0174, 0.0222, 0.8878], ["O", 0.1294, 0.1578, 0.539], ["O", 0.5146, 0.9645, 0.742], ["Ga", 0.7873, 0.0557, 0.6056], ["Ga", 0.1438, 0.0736, 0.6959], ["O", 0.1072, 0.3676, 0.5782], ["O", 0.9625, 0.9932, 0.5001], ["Ga", 0.7412, 0.8173, 0.6363], ["O", 0.1317, 0.6142, 0.5563], ["Ga", 0.4319, 0.5713, 0.7664], ["Ga", 0.6079, 0.9606, 0.5642], ["Zr", 0.3307, 0.7797, 0.8971], ["O", 0.4966, 0.7478, 0.5336], ["O", 0.8181, 0.1874, 0.8729], ["Ga", 0.0034, 0.3227, 0.6994], ["Ga", 0.5199, 0.4137, 0.8441], ["O", 0.1267, 0.0673, 0.8172], ["Ga", 0.2786, 0.9938, 0.9409], ["O", 0.6623, 0.4232, 0.8577], ["O", 0.4464, 0.4028, 0.891], ["O", 0.3029, 0.9173, 0.8628], ["O", 0.4705, 0.7772, 0.6837], ["Ga", 0.7227, 0.0692, 0.8677], ["Ga", 0.5416, 0.2327, 0.6569], ["Ga", 0.9433, 0.3788, 0.9265], ["O", 0.7567, 0.2438, 0.4974], ["O", 0.8999, 0.4096, 0.829], ["O", 0.0157, 0.2399, 0.9269], ["O", 0.8426, 0.8579, 0.4665], ["O", 0.7172, 0.851, 0.7616], ["O", 0.8583, 0.0833, 0.6532], ["Ga", 0.4472, 0.5391, 0.9176], ["O", 0.3271, 0.717, 0.5783], ["O", 0.36, 0.6216, 0.8858], ["Ga", 0.2507, 0.1199, 0.5071], ["O", 0.4664, 0.1872, 0.6117], ["Ga", 0.162, 0.1937, 0.9341], ["Ga", 0.0725, 0.7738, 0.9265], ["O", 0.6282, 0.0971, 0.9771], ["O", 0.2915, 0.9075, 0.7673], ["O", 0.7182, 0.625, 0.5317]]}, "definitions": "The barrier for holes is the channel's valence edge less the insulator's, and that for electrons is the insulator's conduction edge less the channel's. By our own rule, the glass's valence edge passes over one filled level for every 20 anions, which in oxides usually puts it 0.2 to 0.7 eV under the highest, and with nitrogen can put it further. Its conduction edge passes over up to as many empty levels that are spread over fewer than ten atoms.", "run_times": ["r²SCAN and HSE06 on the channel's crystal in our DFT code (8 atoms): 64 s on 16 vCPUs (AMD EPYC).", "melt, quench and vibrations of the glass with PET-MAD, 6 runs (120 atoms): 2,066 to 2,532 s each on 4 vCPUs (AMD EPYC).", "r²SCAN relaxation of the glass in our DFT code, 6 runs (120 atoms): 149 to 357 s each on 16 vCPUs (AMD EPYC, Intel Xeon).", "levels of the glass in our DFT code, once with HSE06 and twice with dielectric-dependent PBE0, 6 runs (120 atoms): 392 to 522 s each on 16 vCPUs (AMD EPYC).", "melt and quench of the insulator on the channel with PET-MAD, 10 runs (281 atoms): 713 to 1,673 s each on 16 vCPUs (AMD EPYC, Intel Xeon).", "r²SCAN relaxation of the stack in our DFT code, 10 runs (281 atoms): 298 to 769 s each on 16 vCPUs (AMD EPYC, Intel Xeon)."]}